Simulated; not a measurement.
{"step": "N2O* → NO* + N*", "covered_by": "hfac*, 2 in the cell, or 1.3 a nm²", "abbreviations": {"hfac": "hexafluoroacetylacetonate, C5HO2F6"}, "face": "Rh(111)", "about": "Part of a network of reactions for the thermal atomic layer deposition of Rh on itself. The slab was cut from the crystal at rev-vdW-DF2's lattice (a = 3.811 Å), and is 6.6 Å thick, with its lowest 50% of atoms held. In rev-vdW-DF2's tests of this slab with Cl, CO and an adatom, a finer k-mesh than the energies' moved an energy of adsorption by up to 0.01 eV (0.6%), a wider cell (where the site was the same) by 0.04 eV (2.1%), and more held layers by 0.06 eV (3.0%), where the percentages are of those energies' mean size. The clean slab has no moment in rev-vdW-DF2, but r²SCAN+rVV10 has a magnetic state that is 3 meV an atom lower, which isn't used.", "method": "Plane-wave PAW DFT in our DFT code. rev-vdW-DF2 made the structures and vibrations, from starts that learned potentials proposed, and r²SCAN+rVV10, optB88-vdW and RPBE are single points on those structures. optB88-vdW is close kin to rev-vdW-DF2, so their agreement shows little. RPBE has no dispersion, so it binds large fragments too weakly, to the slab and to each other. A star marks what is adsorbed. Energies are electronic, with no zero-point energy unless they say so. PET-MAD ran with D3 dispersion. The slab is Rh100, with its lowest 50 atoms held, in a cell of 1.57 nm² by 25 Å, with a dipole correction. Its k-mesh is 2×2 shifted for structures and 3×3 for energies, which are extrapolated from a Gaussian smearing of 0.2 eV. Each energy had a search for lower electronic states. rev-vdW-DF2's also tested for a magnet, and the other methods have spin only where it found one. In a bond or a structure the slab's atoms are marked (s) and the layer's (l), and z is from the slab's highest atom under the layer alone. Atoms count as bonded within 1.22 times the sum of their covalent radii plus 0.1 Å, and hollows of different stacking aren't told apart. Wavenumbers are with the slab held still, so by the reduced mass the stretch of a bond to one of its atoms is too low, by up to about half where that atom is much the lighter. The layer is held still too, so the stretch of a heavy atom's bond to one of its light atoms can be several times too low. The layer's copies are spectators, and whatever the equation names is added to them. Every structure has that same count, which stay whole on the slab but are arranged anew, and its energy is taken against the layer alone, as its own search arranged it, which needn't be the lowest way. What is added can squeeze the spectators into the rest of a small cell, which can cost more than on a wide face at this coverage. Only a metal atom that is added, bare or in a complex, may bond to spectators, and not if one of its ligands is their like. Any other bond to one counts as another species, and so as another step. Whether such a layer would form, or last at a process's temperature, isn't tested here. Each reactant and product is at its lowest found, in a cell of its own with the whole layer. But N2O* was sought by landing the free molecule, so a lower form may lie behind a barrier. A path may pass through such a form, and the values still count from the given one.", "the_layer_alone_in_rev-vdW-DF2": {"copies_by_their_bonds": {"C to 1 Rh (×3); O to 1 Rh; O to 2 Rh": 2}}, "search": "The learned potential PET-MAD began 18 scans and 40 guesses with the bonds half made, tried tops in 64 further arrangements of the spectators, and refined the lowest. DFT tried 3 of its lowest paths, and a lower one may exist. Moves between sites, of the spectators too, are taken to be faster than the step.", "known_errors": ["Against 15 barriers of small molecules on Ru, Rh, Ir and NiAl, derived from measurements (three are those of functionals that match molecular beams, one of them RPBE), the mean absolute error was 0.41 eV (46% of the mean size) in rev-vdW-DF2, 0.50 (55%) in r²SCAN+rVV10, 0.35 (39%) in optB88-vdW and 0.16 (18%) in RPBE. On average rev-vdW-DF2 put the 7 from the gas 0.56 eV (77%) too low, the 5 splittings on the surface 0.29 eV (31%) too low and the 3 recombinations 0.28 eV (22%) too high. In rev-vdW-DF2, 29 differences between them of over 0.2 eV (0.87 on average) were 58% off, and 86% had the right sign. So rev-vdW-DF2 missed our pass mark (0.2 eV and 25%, with differences under 50% off and 85% right in sign). RPBE met it. Trends between faces are barely tested. No measured case had a halogen, a precursor or a large ligand, or was on Mo or a silicide.", "That check is of clean faces. Among spectators only two values were checked, water's binding among O on Ru and CO's barrier to burning among O on Rh (with 0.44 of a layer, against the measured 0.5), and the mean absolute error was 0.18 eV (20% of the mean size) in rev-vdW-DF2, 0.33 (37%) in r²SCAN+rVV10, 0.18 (21%) in optB88-vdW and 0.27 (30%) in RPBE. These are too few for a pass.", "A lower arrangement may exist. A fragment that is no step's reactant has seldom had such a start.", "Of 161 random states and tops on covered faces, a search twice as long from another seed found one lower by over 0.1 eV for 29 (18%), by 1.12 eV at most, and only a higher one for 25. It found one for 1 of the 2 that had none.", "In 14 random cases with no spin in the narrower cells, VASP's r²SCAN+rVV10 gave the saddles' heights over their two ends within 0.008 eV of this program's on average (1.0% of their mean size), and 0.04 eV at worst."], "outcome": "The top is a saddle that was converged on DFT's forces, with a negative curvature along its mode. DFT relaxations from its two sides gave the structures before and after it. Those could stop at 0.05 eV/Å, so either may be a shelf and no true minimum.", "top_above_the_reactants_eV": {"covered": {"rev-vdW-DF2": 0.18, "r²SCAN+rVV10": 0.16, "optB88-vdW": 0.27, "RPBE": 0.32, "range": "0.16 eV, 69% of their mean size (0.11 eV without RPBE)"}, "clean": {"rev-vdW-DF2": 0.2, "r²SCAN+rVV10": 0.16, "optB88-vdW": 0.19, "RPBE": 0.37}}, "top_above_the_free_molecule_eV": {"covered": {"rev-vdW-DF2": -0.31, "r²SCAN+rVV10": -0.52, "optB88-vdW": -0.3, "RPBE": 0.79, "range": "1.31 eV, 273% of their mean size (0.22 eV without RPBE)", "signs": "differ, but only by RPBE's"}, "clean": {"rev-vdW-DF2": -0.4, "r²SCAN+rVV10": -0.63, "optB88-vdW": -0.38, "RPBE": 0.59}}, "top_above_the_products_eV": {"covered": {"rev-vdW-DF2": 2.12, "r²SCAN+rVV10": 2.22, "optB88-vdW": 2.09, "RPBE": 2.14, "range": "0.13 eV, 6% of their mean size (0.13 eV without RPBE)"}, "clean": {"rev-vdW-DF2": 2.1, "r²SCAN+rVV10": 2.21, "optB88-vdW": 2.06, "RPBE": 2.11}}, "reaction_energy_eV": {"covered": {"rev-vdW-DF2": -1.94, "r²SCAN+rVV10": -2.06, "optB88-vdW": -1.82, "RPBE": -1.82, "range": "0.24 eV, 13% of their mean size (0.24 eV without RPBE)", "signs": "agree"}, "clean": {"rev-vdW-DF2": -1.91, "r²SCAN+rVV10": -2.05, "optB88-vdW": -1.86, "RPBE": -1.74}}, "rise_of_the_top_from_the_clean_face_eV": {"rev-vdW-DF2": 0.1, "r²SCAN+rVV10": 0.12, "optB88-vdW": 0.08, "RPBE": 0.19, "range": "0.11 eV, 90% of their mean size (0.04 eV without RPBE)", "signs": "agree"}, "entrance": "PET-MAD pressed the molecule through the layer onto the slab and lifted it off in several ways, and DFT relaxed only the highest point of the lowest one or two, with the height of its centre held and springs that keep its bonds from stretching far, which can raise it. A point whose layer then moved by over 0.8 Å is passed over, so the easiest way in may be lower. It lay 6.5 Å from the slab, and at -0.07 eV against the free molecule in rev-vdW-DF2. So no clear barrier over the gas was seen, but the potential may hide one further in.", "rates": {"about": "By transition-state theory, at kT/h over the highest in free energy of the top and the two sides, with no tunnelling, diffusion or count of equivalent paths. Where two fragments meet, a constant is per site, and is to be multiplied by both coverages. The adsorbate's atoms vibrate harmonically on a rigid slab, with imaginary modes and those under 50 cm⁻¹ raised to that, which understates the entropy of what is loosely bound. They leave out the layer's own vibrations and the entropy of its arrangements.", "°C": [200, 300, 400], "forward": {"rev-vdW-DF2_zero_point_change_to_the_top_eV": -0.04, "rev-vdW-DF2_prefactor_over_the_top_at_300_°C_per_s": "1.9e+12", "log10_rate_constant_per_s": {"rev-vdW-DF2": [10.8, 11.1, 11.3], "r²SCAN+rVV10": [11.1, 11.3, 11.4], "optB88-vdW": [9.8, 10.3, 10.6], "RPBE": [9.2, 9.8, 10.2], "range": [1.9, 1.5, 1.2], "range_without_RPBE": [1.3, 1.0, 0.8]}}, "backward": {"rev-vdW-DF2_zero_point_change_to_the_top_eV": -0.04, "rev-vdW-DF2_prefactor_over_the_top_at_300_°C_per_s": "5.9e+12", "log10_rate_constant_per_s": {"rev-vdW-DF2": [-9.5, -5.6, -2.8], "r²SCAN+rVV10": [-10.4, -6.4, -3.5], "optB88-vdW": [-9.1, -5.3, -2.5], "RPBE": [-9.7, -5.7, -3.0], "range": [1.3, 1.1, 1.0], "range_without_RPBE": [1.3, 1.1, 1.0]}}, "from_the_gas": {"about": "Of an ideal gas that is trapped at every collision, and then either leaves or takes this step, on 15 sites a nm². It assumes a free way to where the path begins, which may be a ready hole in the layer, so the real chance may be orders of magnitude lower.", "collisions_per_site_and_s_at_10_Pa": [12000.0, 11000.0, 10000.0], "log10_chance_per_collision_if_the_way_in_is_free": {"rev-vdW-DF2": [-0.5, -1.0, -1.4], "r²SCAN+rVV10": [0.0, -0.1, -0.2], "optB88-vdW": [-0.6, -1.1, -1.4], "RPBE": [-12.1, -10.6, -9.5], "range": [12.1, 10.5, 9.3], "range_without_RPBE": [0.6, 1.0, 1.2]}}}, "in_rev-vdW-DF2": {"apart": {"N2O*": "N to 1 Rh; O to 1 Rh", "N*": "N to 3 Rh", "NO*": "N to 3 Rh"}, "along_the_path": {"before": {"eV_against_the_top_on_the_structures_mesh": -0.07, "parting_N1–N2_Å": 1.36, "bonded": "N to 3 Rh; N to 1 Rh; O to 1 Rh"}, "top": {"eV_against_the_top_on_the_structures_mesh": 0.0, "parting_N1–N2_Å": 1.6, "bonded": "N to 3 Rh; N to 1 Rh; O to 1 Rh"}, "after": {"eV_against_the_top_on_the_structures_mesh": -1.36, "parting_N1–N2_Å": 2.99, "bonded": "N to 3 Rh; N to 2 Rh; O to 1 Rh"}}, "at_the_top": {"bonds_to_the_slab_Å": {"N1–Rh(s)": [1.93, 2.01, 2.02], "N2–Rh(s)": [2.11], "O3–Rh(s)": [2.13]}, "own_bonds_Å": {"N1–N2": 1.6, "N2–O3": 1.26}, "bader_charge_e": -0.89, "bader_charges_e": {"N1": -0.56, "N2": 0.15, "O3": -0.49}, "work_function_eV": {"the_layer_alone": 5.93, "with_it": 6.01}, "wavenumbers_cm-1": "333i 186 209 284 384 440 486 639 1120", "to_the_nearest_spectators_Å": ["O3–F(l) 2.79", "O3–O(l) 3.73"], "structure_Å": "N1 0.00 0.00 1.00; N2 -0.43 1.30 1.81; O3 -1.69 1.43 1.82; Rh(s) -1.24 -0.84 -0.21; Rh(s) 0.19 1.63 -0.18; Rh(s) 1.50 -0.75 -0.11; Rh(s) -2.52 1.56 -0.14; F(l) -2.32 -0.96 3.12; O(l) -4.21 4.17 1.80"}}, "notes": ["Some of the clean face's values are from a cell of another width.", "In RPBE the reactant lies above the free molecule at this structure, so barriers and rates from that state mean little there."], "run_times": ["a search for a fragment's layers with the learned potential PET-MAD (184 atoms): 4,902 s on 16 vCPUs (AMD EPYC).", "anneals by molecular dynamics, and relaxations with a learned potential, and not DFT (128 atoms): 99 s on one shared H100.", "relaxations with a learned potential, and not DFT (128 atoms): 2 s on one shared H100.", "rev-vdW-DF2 relaxation of a slab in our DFT code, 5 runs (128 atoms): 155 to 428 s each on 16 vCPUs (AMD EPYC).", "rev-vdW-DF2 single point on a slab in our DFT code, with a search for lower electronic states, 4 runs (128 to 131 atoms): 104 to 2,424 s each on 16 vCPUs (AMD EPYC, Intel Xeon).", "a search for a fragment's poses with the learned potential PET-MAD (103 atoms): 685 s on 16 vCPUs (AMD EPYC).", "a search for a step's saddles with the learned potential PET-MAD, 2 runs (103 to 131 atoms): 912 to 1,071 s each on 16 vCPUs (AMD EPYC).", "a search for a fragment's poses among spectators with the learned potential PET-MAD (131 atoms): 919 s on 16 vCPUs (AMD EPYC).", "rev-vdW-DF2 search for a saddle and its ends in our DFT code, with the learned potential PET-MAD choosing the steps (131 atoms): 3,847 s on 16 vCPUs (Intel Xeon).", "r²SCAN+rVV10 single point on a slab in our DFT code, with a search for lower electronic states, 2 runs (128 to 131 atoms): 613 to 762 s each on 16 vCPUs (Intel Xeon).", "optB88-vdW single point on a slab in our DFT code, with a search for lower electronic states, 2 runs (128 to 131 atoms): 143 to 548 s each on 16 vCPUs (AMD EPYC, Intel Xeon).", "RPBE single point on a slab in our DFT code, with a search for lower electronic states, 2 runs (128 to 131 atoms): 91 to 108 s each on 16 vCPUs (AMD EPYC).", "rev-vdW-DF2 force constants of an adsorbate by finite differences in our DFT code (131 atoms): 2,817 s on 16 vCPUs (Intel Xeon)."]}